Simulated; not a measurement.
{"fragment": "SiCl", "formula": "SiCl", "face": "TiSi(210)", "about": "Part of a network of reactions for the thermal atomic layer deposition of TiSi on itself. The slab was cut from the crystal at rev-vdW-DF2's lattice (a = 6.520, b = 3.632, c = 4.994 Å), and is 8.2 Å thick, with its lowest 56% of atoms held and Si outermost. In rev-vdW-DF2 it had the lowest surface energy of 38 endings of 9 low-index faces that aren't polar, each in its smallest cell, at chemical potentials midway between those of the film's equilibria with its two neighbouring solids. In rev-vdW-DF2's tests of this slab with Cl, CO and an adatom, a finer k-mesh than the energies' moved an energy of adsorption by up to 0.005 eV (0.3%), a wider cell (where the site was the same) by 0.006 eV (0.4%), and more held layers by 0.03 eV (1.6%), where the percentages are of those energies' mean size.", "method": "Plane-wave PAW DFT. rev-vdW-DF2 made the structures and vibrations, from starts that learned potentials proposed, and r²SCAN+rVV10, optB88-vdW and RPBE are single points on those structures. optB88-vdW is close kin to rev-vdW-DF2, so their agreement shows little, and RPBE has no dispersion, so it binds large fragments too weakly. A star marks what is adsorbed. Each fragment is alone in its cell on a clean face, where a film that grows is crowded and rough. Energies are electronic, with no zero-point energy unless they say so. The slab is Ti32Si32, with its lowest 36 atoms held, in a cell of 0.97 nm² by 25 Å, with a dipole correction. Its k-mesh is 2×2 shifted for structures and 3×3 shifted for energies, which are extrapolated from a Gaussian smearing of 0.2 eV. Each energy had a search for lower electronic states. rev-vdW-DF2's also tested for a magnet, and the other methods have spin only where it found one. Free molecules and solids were relaxed in rev-vdW-DF2 too, in cells and meshes of their own, and each method has one cutoff for them and the slab. Atoms count as bonded within 1.22 times the sum of their covalent radii plus 0.1 Å, and hollows of different stacking aren't told apart. Wavenumbers are with the slab held still, so by the reduced mass the stretch of a bond to one of its atoms is too low, by up to about half where that atom is much the lighter.", "search": "The learned potential PET-MAD relaxed 40 starts, which were made by docking it at random sites. It then tried 16 changes to the lowest. Another learned potential relaxed 48 more starts. DFT relaxed 5 of the proposed structures.", "known_errors": ["Against 9 binding energies of H, O and small molecules on Ru, Rh and Ir, derived from measurements, the mean absolute error was 0.33 eV (29% of the mean size) in rev-vdW-DF2, 0.49 (43%) in r²SCAN+rVV10, 0.33 (29%) in optB88-vdW and 0.29 (25%) in RPBE. In rev-vdW-DF2, all of them were too strong. RPBE's error is mostly that of NH₃ and two alkanes, which it binds too weakly or not at all. In rev-vdW-DF2, 7 differences between them of over 0.2 eV (0.61 on average) were 25% off, and 100% had the right sign. So rev-vdW-DF2 missed our pass mark (0.2 eV and 25%, with differences under 50% off and 85% right in sign). Trends between faces are barely tested. No measured case had a halogen, a precursor or a large ligand, or was on Mo or a compound.", "A random 75 early fragments were searched again, about three times as hard and from another seed. In rev-vdW-DF2 that found a state over 0.1 eV lower (3% of a mean formation energy) in 6 of them, by at most 0.8 eV. The larger ones among them had had about 50 to 65 starts on PET-MAD, where later ones have 112."], "first_starts_that_became_something_else_on_PET-MAD": {"Cl* + Si*": 4}, "formation_energy_eV": {"reaction": "SiH4(g) + HCl(g) → SiCl* + 2.5 H2(g)", "rev-vdW-DF2": -1.21, "r²SCAN+rVV10": -1.03, "optB88-vdW": -1.17, "RPBE": -0.53, "range": "0.68 eV, 69% of their mean size (0.18 eV without RPBE)", "signs": "agree"}, "in_rev-vdW-DF2": {"bonded": "Si to 1 Si and 2 Ti; Cl to 1 Ti", "bonds_to_the_slab_Å": {"Si1–Si(s)": [2.4], "Si1–Ti(s)": [2.58, 2.9], "Cl2–Ti(s)": [2.44]}, "own_bonds_Å": {"Si1–Cl2": 2.26}, "bader_charge_e": -0.45, "bader_charges_e": {"Si1": 0.25, "Cl2": -0.69}, "work_function_eV": {"clean": 4.59, "with_it": 4.72}, "d_band_centre_of_the_bonded_atoms_when_clean_eV": 1.05, "largest_move_of_a_slab_atom_Å": 0.18, "wavenumbers_cm-1": "81 112 154 197 247 334", "poses_and_their_eV_above_it_on_the_structures_mesh": [["Si to 1 Si and 2 Ti; Cl to 1 Ti", 0.0], ["Si to 1 Si and 3 Ti; Cl to 1 Ti", 0.1], ["Si to 1 Si and 2 Ti; Cl to 1 Ti", 0.16], ["Si to 1 Si and 3 Ti; Cl to 1 Ti", 0.24], ["Si to 2 Si and 2 Ti", 0.4]], "structure_Å": "Si1 0.00 0.00 1.53; Cl2 -1.15 -1.85 2.15; Ti(s) -0.31 1.01 -0.82; Ti(s) -0.93 -2.08 -0.26; Si(s) 1.50 -1.15 0.05"}, "run_times": ["a search for a fragment's poses with the learned potential PET-MAD (66 atoms): 126 s on 16 vCPUs (Intel Xeon).", "relaxations with a learned potential, and not DFT (66 atoms): 5 s on one shared H100.", "rev-vdW-DF2 relaxation of a slab, 6 runs (64 to 66 atoms): 46 to 385 s each on 16 vCPUs (AMD EPYC, Intel Xeon).", "rev-vdW-DF2 single point on a slab, with a search for lower electronic states, 4 runs (64 to 66 atoms): 60 to 422 s each on 16 vCPUs (AMD EPYC, Intel Xeon).", "r²SCAN+rVV10 single point on a slab, with a search for lower electronic states, 2 runs (64 to 66 atoms): 182 to 346 s each on 16 vCPUs (Intel Xeon).", "optB88-vdW single point on a slab, with a search for lower electronic states, 2 runs (64 to 66 atoms): 38 to 72 s each on 16 vCPUs (Intel Xeon).", "RPBE single point on a slab, with a search for lower electronic states, 2 runs (64 to 66 atoms): 22 to 32 s each on 16 vCPUs (AMD EPYC, Intel Xeon).", "rev-vdW-DF2 force constants of an adsorbate by finite differences in the DFT code (66 atoms): 123 s on 16 vCPUs (AMD EPYC)."]}